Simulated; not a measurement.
{"formula": "Bi2WO6", "space_group": "Aea2", "property": "spontaneous polarisation and its reversal", "method": {"name": "r²SCAN, by the Berry phase along a path from a relaxed non-polar structure, at 0 K", "program": "The DFT code, with our own scripts for that structure, the path, the branch and the barrier", "known_error": "In our tests on 22 ferroelectric phases, the polarisation at 0 K was typically 28% from the one measured at finite temperature and usually too high, by half or more in all five with barriers under 5 meV per atom. At worst it was 6.6 times the measured one in SrBi₂Ta₂O₉ and 3.5 times in Sn₂P₂S₆, or 1.9 and 2.3 times other published values, which we took up only after seeing those misses. No measurement tests the barrier or the field."}, "notes": ["The polarisation is the change from the reference, a non-polar structure halfway to the reversed crystal, on the one branch that the Berry phase follows over 7 points of a path from there to the crystal, which are interpolated and not relaxed. It is the charge that this route carries, and one that moves other atoms, or turns whole molecules, can give another size or the opposite sign.", "The reference was relaxed with its symmetry held, and is given with its own axes, origin and order of sites.", "The shifts of the crystal's sites run from the reference to the crystal, and are measured from the mean of the O atoms.", "The reference is the top of the path. Another route could be easier.", "The ideal field comes from the path's steepest slope of the energy against the polarisation, with the whole crystal turning over at once. Real crystals switch at far lower fields, by moving the walls between domains, if they don't break down first.", "Where a cation has a lone pair, as Pb, Bi and Sn can, r²SCAN can greatly overstate the polar distortion, as it did in PbTiO₃ and Sn₂P₂S₆.", "Spin–orbit coupling, which the path leaves out, may narrow the gap along it, and if it closes the gap the polarisation doesn't hold."], "values": {"spontaneous_polarisation_μC_per_cm2": 73.3, "switching_barrier_upper_bound_meV_per_atom": 28.7, "polar_well_depth_upper_bound_meV_per_atom": 28.7, "ideal_switching_field_upper_bound_MV_per_cm": 7.0, "its_components_along_the_axes_μC_per_cm2": {"c": 73.3}, "quanta_between_branches_μC_per_cm2": {"c": 35.2}, "shifts_along_the_polarisation_Å": {"Bi": 0.42, "W": 0.21, "O1": -0.19, "O2": 0.22, "O3": -0.02}, "reference_band_gap_eV": 1.04, "reference_energy_above_the_crystal_meV_per_atom": 28.7, "reference_structure": {"space_group": "Cmce", "cell": {"a": 5.38, "b": 16.762, "c": 5.381}, "sites": [["Bi", "8f", 0, 0.1732, 0.4756], ["W", "4a", 0, 0, 0], ["O", "8e", 0.25, 0.2496, 0.25], ["O", "8e", 0.25, 0.4818, 0.25], ["O", "8f", 0, 0.1097, 0.0754]]}}, "measured": ["Measured on Bi2WO6 (Pca21): spontaneous polarisation 42 μC/cm²."], "structure": {"cell": {"a": 5.496, "b": 16.562, "c": 5.518}, "sites": [["Bi", "8b", 0.0246, 0.1733, 0], ["W", "4a", 0, 0, 0.463], ["O", "8b", 0.0774, 0.1071, 0.3889], ["O", "8b", 0.2341, 0.2494, 0.7131], ["O", "8b", 0.2434, 0.4795, 0.1703]], "relaxed_in": "r²SCAN", "starting_structure": "a calculated one from the Materials Project"}, "ground_state": {"method": "r²SCAN", "program": "dft", "energy_above_hull_meV_per_atom": 0, "magnetic_order": "none"}, "notes_on_the_results": {"notes": ["The path has a gap at every point that was calculated.", "Another reference, in space group I4/mmm, lies 47.3 meV per atom above the crystal. Its unrelaxed path's barrier is 47.3 meV per atom. It gives the same polarisation.", "The remaining notes are on the crystal's structure and ground state.", "Without spin–orbit coupling, a wide gap in r²SCAN of an oxide of Bi is typically within about 10% of the measured edge of absorption."]}, "run_times": {"this_property": ["The learned potential PET-OMat, screening of polarisation-switching paths (18 atoms, 2 paths): 15 s on 4 vCPUs (Intel Xeon).", "r²SCAN relaxation, 2 runs (18 atoms, 36 k-points, 11 steps): 54 to 66 s each on 4 vCPUs (AMD EPYC).", "r²SCAN relaxation, 2 runs (18 atoms, 2 steps): 15 s (72 k-points) and 18 s (200 k-points) on 16 vCPUs (AMD EPYC).", "r²SCAN single point, 2 runs: 9 s (9 atoms, 400 k-points) and 27 s (18 atoms, 200 k-points) on 4 vCPUs (AMD EPYC).", "r²SCAN single point with band energies (18 atoms, 36 k-points, bands at 73 k-points): 11 s on 16 vCPUs (AMD EPYC).", "r²SCAN single point with band energies, 4 runs: from 6 s (9 atoms, 243 k-points, bands at 13 k-points) to 14 s (18 atoms, 36 k-points, bands at 36 k-points) on 4 vCPUs (AMD EPYC), summing to 42 s.", "r²SCAN single point with Berry-phase polarisation, 13 runs (18 atoms, 6×6×6 k-mesh): 65 s to 2.3 min each on 4 vCPUs, summing to 20 min.", "Together these used 1.8 vCPU-hours."]}}